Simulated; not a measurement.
{"formula": "TlBrF", "space_group": "Pm", "property": "Bader charges", "method": {"name": "r²SCAN+rVV10, with Bader's analysis of the density", "program": "our DFT code", "known_error": "In our tests on over 100 crystals, our DFT code's and VASP's mean charges of an element differed by 0.01 e in the median, and by about 0.3 e at most, in perchlorates, where our DFT code's match a calculation with all the electrons."}, "notes": ["Sites are numbered by element in the order of the structure's list, and are given only where an element's atoms differ by 0.05 e or more.", "A Bader charge is not an oxidation state: in a salt it's usually smaller, and in an alloy it also counts how the atoms share the space.", "Our own script averages the atoms' charges, and gives any maximum of the density on a bond between two like atoms of a non-metal or metalloid to those atoms.", "The values leave out spin–orbit coupling.", "The remaining notes are on the crystal's structure and ground state.", "The gap of a halide in r²SCAN+rVV10 is typically 25 to 35% too narrow, by our tests."], "values": {"mean_charges_e": {"Tl": 1.16, "Br": -0.43, "F": -0.73}, "charges_of_unlike_sites_e": {"Tl1": 0.81, "Tl2": 1.51}, "mean_basin_volumes_Å3": {"Tl": 23.8, "Br": 34.0, "F": 15.4}}, "structure": {"cell": {"a": 5.614, "b": 3.854, "c": 6.846, "beta": 95.37}, "sites": [["Tl", "1a", 0, 0, 0], ["Tl", "1b", 0.2975, 0.5, 0.5166], ["Br", "1a", 0.5728, 0, 0.3546], ["Br", "1b", 0.4823, 0.5, 0.88], ["F", "1a", 0.1067, 0, 0.595], ["F", "1b", 0.0533, 0.5, 0.259]], "relaxed_in": "r²SCAN+rVV10", "starting_structure": "a calculated one from the Alexandria database"}, "ground_state": {"method": "r²SCAN+rVV10", "program": "our DFT code", "energy_above_hull_meV_per_atom": 24, "magnetic_order": "none"}, "run_times": {"this_property": ["Our DFT code, r²SCAN+rVV10 single point with Bader charges (6 atoms, 252 k-points): 39 s on 4 vCPUs (Intel Xeon)."]}}